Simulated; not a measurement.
{"film": "amorphous In–Ga–Zn oxide (In:Ga:Zn = 1:2:1)", "defect": "one H in an oxygen vacancy", "series": "Single H atoms in oxygen vacancies in amorphous In–Ga–Zn oxide (In:Ga:Zn = 1:2:1), from site to site", "method": "Plane-wave PAW DFT in our DFT code, at the one k-point (¼, ¼, ¼) and at the film's own fixed lattice. r²SCAN found the structures, with the middle of a smooth cutoff at 330 eV in the searches and then at 540 eV. HSE06, DD-PBE0 and HISS are single points at those structures, at 510 eV. DD-PBE0 has 1/ε∞ = 0.287 of exact exchange, by the film's calculated ε∞, and HISS is a double range-separated hybrid. An even number of electrons was relaxed without spin, and then tested for a lower magnetic state in r²SCAN, but in the hybrids only at saddles with a narrow gap. \"HSE06, relaxed\" is no single point, but has each structure converged again in HSE06. At each charge DFT relaxed starting structures about the site, and for a full shell that stayed there a learned potential proposed more. The lowest form at the site was taken, which needn't be the lowest in the cell. Where hops were searched, it then settled, step by step, into any lower minimum that it reaches with its electrons kept, either over less than 0.2 eV or, if that minimum is no hop away, by a way no higher than its lowest hop. Values are for the settled form unless they say otherwise. Only forms with the H on metal were searched, and a hydroxyl beside trapped electrons may lie lower. Further electrons count as the defect's if a metal within 4.2 Å of the H has a good share of them, so their trap may be a new bond beside it. Some starts at −1 moved metals or an O by 1 to 3 Å to make room for one, and how fast such a form arises is unknown. The learned potential followed up only the first round of those starts, and only where that gave a new or lower form. A formation energy has the Fermi level at the conduction edge, counts O from ½O₂ and H from ½H₂ at rest, and has Kumagai and Oba's correction for a charge's images. A level (q/q′) is the Fermi level at which those charges tie. Levels are counted from the same method's conduction edge in the perfect cell, with its atoms at rest, so a negative one is in the gap and a positive one in the band. That edge is at Γ, from a 2×2×2 mesh. Electrons that spread over more than a quarter of the atoms are the band's, and give no value. Atoms' shares and charges, lengths and harmonic wavenumbers are r²SCAN's. A free energy adds the ideal gas and three modes for each atom that comes or goes, and no other change in the film's vibrations or edges. To see whether the glass itself had relaxed, each full shell's form was undone, with any missing O put back in the best of up to 25 holes. A form one hop away wasn't, and may include such a gain. It's the end of one of the lowest few hops, and others may end lower. In, Ga and Zn count as bonded to O within 2.65, 2.35 and 2.5 Å, and to H within 2.45, 2.2 and 2.25. A bond to O is broken or made if it passes that by 0.15 Å on both sides. Coordinates are in Å from the O, the vacant site, the H or the middle of two H.", "film's_making": "The film is modelled by 8 cubic, periodic and stoichiometric cells of 171 atoms, with no surface and no hydrogen of their own. A learned potential cooled each from a melt, at 10 K/ps from 1,900 to 700 K, at no pressure. r²SCAN relaxed the cells to zero pressure, though a cube keeps a shear stress of about 1 GPa, and aged them: it put a vacancy (neutral, and +2) or a proton at each O, or a hydride beside each metal atom, relaxed, undid that and relaxed again, and kept any form that was over 0.04 eV lower with no O–O or metal–metal bond. A wider search can still find lower ones. A sputtered or ALD film isn't made so, and its structure may differ.", "known_errors": "At 34 sites r²SCAN's search was repeated with twice the effort and another seed. Of their 60 forms, 49 kept their energy within 0.05 eV. Seven came out lower, by up to 0.4 eV (about 30% of r²SCAN's gap), and four higher, by up to 0.75. Forms in five compositions were relaxed again in cells eight times as large, in r²SCAN at the lower cutoff and with no new search. Some bare vacancies then gave their electrons to the band, and fell by 0.4 to 1.5 eV (30% of r²SCAN's gap or more), so the small cell can hold forms that a film wouldn't. They were all three neutral ones whose filled level lay within 0.3 eV of the conduction edge, three of 13 from there to 0.7, and seven of nine at +1 within 0.6, but none of 13 deeper forms. With electrons kept at the defect, 39 levels moved by 0.05 eV (root mean square; 4% of that gap), and 81 formation energies by 0.06, but 20 others, in which more than five atoms move over 0.5 Å, by 0.18 (15%). At the same structures, 16 r²SCAN levels differed in VASP by 0.04 eV, and 40 formation energies by 0.07 (root mean squares; 3 and 5% of the gap). From each method's conduction edge, 29 levels lay on average 0.57 eV higher in r²SCAN than in the RPA with G₀W₀'s edge, and 0.40 higher in HSE06 (19 and 14% of G₀W₀'s gap). DD-PBE0's and HISS's differed from the RPA's by 2 and 5% of it (root mean squares), though their gaps are 17% wider. Those tests were made before starts that rearrange the film were added at −1. With about twice the starts, that form's energy then stayed within 0.05 eV at 11 of 16 sites, fell at two, by up to 0.7 eV (about half of r²SCAN's gap), and rose at three, by up to 0.5. In cells eight times as large, 20 forms with two electrons trapped beside one H were relaxed again too. Five of the nine whose filled level lay over r²SCAN's conduction edge or within 0.3 eV of it gave them to the band, but none of 11 deeper ones. With their electrons kept, their levels moved by 0.05 eV (root mean square; 3% of r²SCAN's gap). ", "lab_check": "We found no measured thermodynamic level or formation energy of this defect in an amorphous film, so those and their trends with composition are unchecked. In crystalline ZnO, r²SCAN makes H on an O site a shallow donor, as is observed. Five of hydrogen's harmonic wavenumbers in crystalline ZnO and In₂O₃ were 5.3% from measured ones in r²SCAN (root mean square, with the stretches' anharmonicity taken out), which just misses our bar of 5%. This defect's two were 8% low and 5% high. HSE06's gap of amorphous InGaZnO₄ is 21% under measured ones, and DD-PBE0's and HISS's are 8 to 9% over.", "cell": {"atoms": "In18 Ga36 Zn18 O99", "side_Å": 12.83, "film's_density_g/cm³": 5.66}, "site": "cell 3, site 118 (InGaZn), an O that was chosen at random, apart from its cell's others", "that_O_in_the_perfect_film": {"its_metals_(and_how_many_O_each_has)": "Ga at 1.84 Å (4 O), Zn at 1.92 Å (5 O), In at 2.10 Å (6 O)", "Bader_charge_e": -1.29, "electron's_potential_energy_over_the_mean_at_O_eV": 0.4, "atoms_within_3.5_Å_xyz": "O 0.00 0.00 0.00; Ga 0.97 -0.02 -1.56; Zn -1.63 -0.40 0.94; In 0.83 1.86 0.50; O 2.21 1.27 -1.07; O 0.36 0.95 2.74; O -0.39 2.61 -1.28; O -0.62 -1.85 2.20; O -2.78 1.06 -0.52; O 1.92 -1.55 -1.79; O 0.15 0.28 -3.16; Zn 0.58 -3.07 1.27; O -3.04 -1.61 0.31; Ga 0.35 -0.78 3.38"}, "cell's_gap_eV": {"r²SCAN": 1.67, "HSE06": 2.81, "DD-PBE0": 3.88, "HISS": 3.77, "HSE06, relaxed": 2.84}, "calculated_static_permittivity_in_the_correction": 12.2, "charges": [{"charge": "+1", "starting_structures": "27", "hydrogen_is": "H on metal", "hydrogen": [{"nearest_O_Å": 2.811, "its_metals": "Ga at 1.64 Å (3 O), Zn at 1.86 Å (4 O)", "Bader_charge_e": -0.45}], "from_the_chosen_site_Å": 0.24, "film's_change": {"furthest_move": "In by 1.06 Å", "move_over_0.5_Å": "1 In, 1 Zn, 2 Ga and 1 O", "bonds_broken": "2 In–O, 1 Ga–O and 3 Zn–O", "bonds_made": "1 In–O, 2 Ga–O and 2 Zn–O"}, "atoms_within_3.5_Å_xyz": "H 0.00 0.00 0.00; Ga 1.03 0.16 -1.27; Zn -1.46 -0.20 1.14; O -2.46 1.28 -0.45; O 2.29 1.47 -0.91; O 0.14 0.52 -2.83; O -0.45 -1.63 2.34; O 2.00 -1.36 -1.58; O 0.35 1.09 2.81; In 1.17 2.92 0.10; O -2.84 -1.39 0.41; O -0.24 3.04 -1.47; Zn 0.72 -2.96 1.56", "H's_wavenumbers_cm⁻¹": [1633, 682, 590], "formation_energy_eV": {"r²SCAN": 3.21, "HSE06": 3.22, "DD-PBE0": 3.66, "HISS": 3.73, "HSE06, relaxed": 3.25}, "of_which_the_images'_correction_in_r²SCAN_eV": 0.05, "to_add_for_a_free_energy_eV": {"for its H, against 0.05 bar of H₂": {"100 °C": 0.29}, "note": "Those two gases can't be in equilibrium together. In H₂, water sets a far lower potential for O, which wasn't calculated."}}, {"charge": "0", "starting_structures": "11, of which 7 gave electrons to the conduction band", "hydrogen_is": "H on metal", "hydrogen": [{"nearest_O_Å": 2.452, "its_metals": "Zn at 1.68 Å (4 O), In at 1.82 Å (5 O)", "Bader_charge_e": -0.41}], "trapped_electrons": {"of_the_highest_filled_level": "Ga with 3 O has 26% (and gains 0.51 e), In with 5 O has 13% (and gains 0.27 e)", "closest_of_those_metals": "Ga–In at 2.90 Å, against 3.22 in the perfect film"}, "from_the_chosen_site_Å": 0.58, "film's_change": {"furthest_move": "O by 1.64 Å", "move_over_0.5_Å": "4 O, 3 Ga, 1 Zn and 1 In", "bonds_broken": "3 In–O, 2 Ga–O and 3 Zn–O", "bonds_made": "2 Ga–O and 3 Zn–O"}, "trapped_electrons'_Kohn–Sham_level_eV": {"r²SCAN": -1.05, "HSE06": -1.76, "DD-PBE0": -2.75, "HISS": -2.48, "HSE06, relaxed": -1.72}, "formation_energy_eV": {"r²SCAN": 4.93, "HSE06": 4.83, "DD-PBE0": 4.92, "HISS": 5.28, "HSE06, relaxed": 4.82}}, {"charge": "−1", "starting_structures": "64, of which 31 gave electrons to the conduction band and 2 trapped their charge elsewhere in the film", "hydrogen_is": "H on metal", "hydrogen": [{"nearest_O_Å": 2.438, "its_metals": "Zn at 1.66 Å (4 O), In at 1.81 Å (4 O)", "Bader_charge_e": -0.41}], "trapped_electrons": {"of_the_highest_filled_level": "Ga with 3 O has 22% (and gains 0.71 e), In with 4 O has 17% (and gains 0.53 e)", "closest_of_those_metals": "Ga–In at 2.55 Å, against 3.22 in the perfect film"}, "from_the_chosen_site_Å": 0.64, "film's_change": {"furthest_move": "O by 1.70 Å", "move_over_0.5_Å": "3 O and 3 Ga", "bonds_broken": "3 In–O and 2 Ga–O", "bonds_made": "2 Ga–O and 2 Zn–O"}, "atoms_within_3.5_Å_xyz": "H 0.00 0.00 0.00; Zn -1.37 -0.69 0.63; In 1.04 1.49 0.00; O 0.71 -1.65 -1.65; O 0.58 0.57 2.49; O -2.53 0.77 -0.93; O -0.33 -2.16 1.82; O -0.10 2.22 -1.77; O 2.40 1.08 -1.53; O -2.44 0.43 1.86; Ga 2.22 -0.62 -2.22; O 0.07 3.05 0.95; O -2.69 -1.88 -0.13; Ga 0.68 -1.16 3.05; Ga -1.90 2.06 -2.03", "H's_wavenumbers_cm⁻¹": [1763, 836, 608], "trapped_electrons'_Kohn–Sham_level_eV": {"r²SCAN": -0.82, "HSE06": -1.53, "DD-PBE0": -2.5, "HISS": -2.19, "HSE06, relaxed": -1.57}, "formation_energy_eV": {"r²SCAN": 4.67, "HSE06": 4.26, "DD-PBE0": 3.89, "HISS": 4.3, "HSE06, relaxed": 4.23}, "of_which_the_images'_correction_in_r²SCAN_eV": 0.09, "to_add_for_a_free_energy_eV": {"note": "Those two gases can't be in equilibrium together. In H₂, water sets a far lower potential for O, which wasn't calculated."}}], "level_(+1/−1)_from_the_conduction_edge_eV": {"r²SCAN": 0.73, "HSE06": 0.52, "DD-PBE0": 0.11, "HISS": 0.28, "HSE06, relaxed": 0.49}, "stable_charge_at_the_conduction_edge,_before_any_hop": {"r²SCAN": "+1", "HSE06": "+1", "DD-PBE0": "+1", "HISS": "+1", "HSE06, relaxed": "+1"}, "those_methods_agree_on_it": true, "formation_energy_of_this_site's_vacancy_with_no_H,_before_any_settling_elsewhere,_by_charge_eV": {"+2": {"r²SCAN": 3.79, "HSE06": 3.99, "DD-PBE0": 4.9, "HISS": 4.94, "HSE06, relaxed": 4.05}, "0": {"r²SCAN": 4.06, "HSE06": 3.91, "DD-PBE0": 4.0, "HISS": 4.4, "HSE06, relaxed": 3.91}}, "energy_of_filling_it_from_H₂,_for_each_H,_with_electrons_at_the_conduction_edge_eV": {"from charge 0 to +1": {"r²SCAN": -0.85, "HSE06": -0.69, "DD-PBE0": -0.34, "HISS": -0.67, "HSE06, relaxed": -0.66}, "from charge +2 to +1": {"r²SCAN": -0.57, "HSE06": -0.77, "DD-PBE0": -1.23, "HISS": -1.21, "HSE06, relaxed": -0.8}}, "notes": ["At charge +1, the film doesn't go back once the defect is undone, but in r²SCAN stays 0.05 eV over where it began.", "At charge 0, the program warns of unconfirmed_state in HSE06, DD-PBE0, HISS and relaxed HSE06.", "At charge −1, the film doesn't go back once the defect is undone, but in r²SCAN stays 0.29 eV over where it began."], "note_on_the_runs": "A run of rough relaxations has up to four, with the time of all and the steps of the longest.", "run_times": ["rough r²SCAN relaxations of a search, in our DFT code, 20 runs (171 atoms): 50 to 772 s each on 8 vCPUs (AMD EPYC, Intel Xeon).", "relaxations with a learned potential, and not DFT, 2 runs (171 atoms): 7 to 9 s each on one shared H100.", "rough r²SCAN relaxations of a search, in our DFT code, 33 runs (171 atoms): 174 to 2,336 s each on 4 vCPUs (AMD EPYC, Intel Xeon).", "r²SCAN relaxation and single point, in our DFT code, 5 runs (171 atoms): 258 to 703 s each on 8 vCPUs (AMD EPYC, Intel Xeon).", "single points in HSE06, DD-PBE0, HISS, with the search for lower states, in our DFT code, 2 runs (171 atoms): 42 to 54 s each on one H200.", "HSE06 relaxation and single point, in our DFT code, 2 runs (171 atoms): 22 to 29 s each on one H200.", "r²SCAN force constants by finite differences, in our DFT code, 3 runs (171 atoms): 246 to 313 s each on 8 vCPUs (AMD EPYC).", "single points in HSE06, DD-PBE0, HISS, with the search for lower states, in our DFT code, 2 runs (171 atoms): 727 to 5,403 s each on 16 vCPUs (AMD EPYC).", "HSE06 relaxation and single point, in our DFT code, 2 runs (171 atoms): 420 to 2,823 s each on 16 vCPUs (AMD EPYC).", "the molecule O₂ in each method, in our DFT code (2 atoms): 88 s on one H200.", "the molecule H₂ in each method, in our DFT code (2 atoms): 43 s on one H200.", "r²SCAN relaxation and single point, in our DFT code (171 atoms): 15 s on one H200.", "single points in r²SCAN, HSE06, DD-PBE0, HISS, with the search for lower states, in our DFT code (171 atoms): 118 s on one H200.", "single points in HSE06, with the search for lower states, in our DFT code (171 atoms): 37 s on one H200."]}